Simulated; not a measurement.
{"material": "amorphous As₁₀Se₇₆S₁₄", "family": "infrared chalcogenide glasses", "design": {"base": "Se", "second": "S", "second_percent": 14, "third": "As", "third_percent": 10, "fourth": null, "fourth_percent": 0}, "nominal_atomic_percent": {"As": 10.0, "S": 14.0, "Se": 76.0}, "method": "One cell of this glass, which learned potentials quenched from the melt and DFT then relaxed. One cell's values scatter about the glass's. The melts were cooled under a load, which was chosen to bring six trial glasses near their measured densities. So fast a quench leaves more disorder than a real glass has, and the composition may really crystallise or unmix. VASP then calculated the cells in r²SCAN+rVV10 at one k-point, without spin. A cell counts as relaxed if no force is over 0.15 eV/Å. A learned potential proposes how the ions follow a strain or a field, and directions in which it slides are pinned. That can leave one cell's modulus a fifth too high. The moduli are Voigt's averages, an upper bound. Neighbours are counted within 0.4 Å of the sum of their covalent radii but not across four-membered rings, and their means are over the atoms. The mean bond length averages each kind of bond's median. The formation energy is from the elements' crystals and molecules, whose runs had their own cutoff and k-meshes, with no correction. The electrons' responses are plain r²SCAN's. The spectrum is of independent electrons on a finer mesh, with the empty bands raised by HSE06's shift. Tauc's line is fitted where α is 100,000 to 400,000 per cm. The index is at 1550 nm, from that spectrum alone. The index leaves out the defects' absorption, below the Tauc gap or under 0.25 eV in r²SCAN. A nearly gapless cell's index can be a fifth from the others'.", "check_against_measurements": {"summary": "Against measurements on chalcogenide films and glasses, this method's mean error, and its root-mean-square error in a change, were: density 3% low and 4% (32 cases, and 1 with no value); Young's modulus 14% low and 20% (32 cases); index 7% high and 11% (18 cases); dielectric constant κ 4% high and 24% (8 cases, and 2 with no value); Tauc gap 22% low and 29% (27 cases). Over amorphous materials of all sorts, they were 1% high and 2% for 50 bond lengths, and 1% high and 13% for 53 coordination numbers. Between like materials the Tauc gap did no better than predicting no change. There were too few cases to judge dielectric constant κ. No formation energy or thermal conductivity was compared.", "properties": {"density": {"bar": "met", "least_change_taken_as_resolved": "10%"}, "Young's modulus": {"bar": "missed, with an error in a change of 20%, against a bar of 13% and 44% for predicting no change", "least_change_taken_as_resolved": "22%"}, "refractive index": {"bar": "missed, with an error in a change of 11%, against a bar of 3.5% and 22% for predicting no change", "least_change_taken_as_resolved": "13%"}, "mean bond length": {"bar": "missed, with an error in a change of 2.7% among films, against a bar of 2% and 22% for predicting no change", "least_change_taken_as_resolved": "4%"}, "mean coordination number": {"bar": "missed, with an error in a change of 13% (15% among films), against a bar of 10% and 69% for predicting no change", "least_change_taken_as_resolved": "17%"}}, "failed": {"Tauc gap, between like materials": "an error in a change of 29%, against a bar of 9% and 24% for predicting no change"}}, "atoms_in_the_cell": {"As": 10, "S": 14, "Se": 76}, "density_g_per_cm3": 3.815, "youngs_modulus_gpa": 11.163, "mean_coordination": 2.12, "mean_bond_length_angstrom": 2.339, "formation_energy_ev_per_atom": 0.071, "static_dielectric_constant": 8.138, "refractive_index": 2.572, "tauc_gap_ev": 1.467, "bulk_modulus_gpa": 8.7, "shear_modulus_gpa": 4.34, "electronic_dielectric_constant": 6.42, "hse06_gap_between_levels_at_gamma_ev": 1.812, "failures": [], "structure_from_the_learned_potential": {"cubic_cell_side_angstrom": 14.437, "positions_angstrom": {"As": [[1.629, 6.128, 2.175], [9.967, 6.299, 2.434], [4.692, 11.308, 11.807], [11.91, 7.917, 14.432], [11.173, 14.199, 2.416], [0.144, 7.012, 6.787], [13.935, 9.774, 5.06], [11.751, 10.615, 8.716], [2.779, 4.527, 9.263], [4.623, 5.628, 3.319]], "S": [[14.414, 11.221, 9.77], [12.69, 7.368, 10.107], [5.888, 4.082, 10.291], [5.608, 8.108, 7.673], [11.291, 13.283, 13.76], [2.528, 4.824, 3.785], [1.501, 0.226, 2.561], [9.711, 14.377, 13.293], [10.301, 0.162, 4.456], [10.011, 6.758, 0.19], [2.488, 1.907, 11.566], [6.218, 12.716, 12.639], [7.028, 5.751, 9.957], [13.981, 5.227, 5.495]], "Se": [[3.371, 11.409, 2.018], [9.333, 12.697, 2.024], [13.501, 6.097, 13.828], [5.745, 11.46, 1.914], [14.195, 13.23, 5.96], [7.649, 6.438, 3.065], [5.589, 3.854, 12.456], [12.749, 3.71, 2.297], [7.875, 12.168, 11.211], [7.496, 7.558, 6.606], [3.248, 1.532, 2.335], [13.852, 3.067, 8.383], [0.03, 7.951, 11.255], [7.805, 0.372, 7.972], [10.636, 2.134, 9.65], [7.371, 8.729, 3.651], [2.787, 11.317, 4.255], [11.227, 8.982, 10.44], [7.355, 3.402, 2.312], [12.157, 2.624, 0.348], [14.146, 12.221, 1.001], [12.181, 4.372, 13.071], [7.355, 2.469, 13.241], [0.554, 14.369, 0.536], [11.462, 1.87, 5.214], [11.075, 11.111, 13.171], [8.458, 3.874, 0.294], [8.299, 14.343, 0.755], [9.153, 7.92, 8.203], [5.518, 2.63, 5.903], [10.951, 11.111, 4.644], [10.456, 8.524, 3.253], [1.459, 10.865, 13.036], [11.119, 12.508, 10.072], [12.618, 8.146, 2.313], [4.729, 9.876, 6.705], [2.723, 4.826, 6.886], [7.404, 9.949, 10.877], [5.163, 0.198, 2.242], [5.405, 13.967, 4.541], [1.069, 3.094, 0.179], [1.343, 0.334, 10.43], [8.608, 1.02, 10.083], [8.943, 11.116, 5.786], [10.882, 3.659, 3.742], [8.433, 8.77, 12.767], [0.782, 3.159, 12.276], [5.247, 7.499, 12.674], [14.049, 11.748, 11.96], [11.106, 13.694, 8.018], [13.384, 14.308, 7.841], [3.097, 12.561, 13.103], [10.321, 4.341, 10.384], [5.613, 1.203, 7.772], [5.134, 4.014, 1.572], [1.333, 8.152, 5.023], [0.382, 4.798, 9.642], [12.573, 8.357, 6.416], [8.754, 5.027, 8.756], [12.552, 4.396, 6.934], [9.233, 10.41, 8.018], [3.791, 12.561, 9.292], [3.633, 7.467, 2.042], [2.416, 0.062, 8.412], [12.936, 12.611, 2.991], [2.59, 4.913, 0.306], [3.263, 6.847, 9.645], [3.218, 6.539, 11.99], [5.482, 11.811, 7.899], [3.218, 13.545, 5.103], [9.001, 10.42, 14.282], [1.21, 9.352, 9.746], [5.094, 4.784, 6.709], [0.658, 11.172, 6.702], [6.533, 9.315, 1.464], [4.53, 9.537, 13.542]]}}, "structure_relaxed_by_dft": {"cubic_cell_side_angstrom": 14.634, "positions_angstrom": {"As": [[1.983, 5.835, 1.973], [10.415, 6.91, 2.319], [4.627, 11.457, 11.906], [12.349, 7.992, 14.128], [11.248, 14.235, 2.467], [0.009, 7.235, 7.064], [13.619, 9.944, 5.128], [11.719, 10.727, 8.868], [2.714, 4.637, 9.478], [4.82, 6.182, 3.677]], "S": [[14.478, 11.387, 9.729], [12.792, 7.503, 10.12], [6.041, 4.11, 10.502], [5.606, 8.218, 7.728], [11.264, 13.539, 13.927], [2.904, 5.014, 3.917], [1.258, 0.242, 3.132], [9.652, 14.561, 13.466], [10.365, 0.164, 4.467], [10.353, 7.168, 14.624], [2.725, 1.754, 11.114], [6.143, 12.86, 12.764], [7.107, 5.833, 10.177], [14.142, 5.39, 5.751]], "Se": [[3.216, 11.489, 1.714], [9.294, 12.882, 1.975], [13.71, 5.968, 13.54], [5.529, 11.919, 1.502], [14.083, 13.57, 6.067], [8.08, 7.26, 2.936], [5.673, 3.876, 12.647], [13.284, 3.794, 2.543], [7.8, 12.422, 11.27], [7.537, 7.697, 6.734], [3.025, 1.499, 3.242], [14.058, 3.056, 8.57], [14.578, 8.101, 11.23], [7.714, 0.473, 8.319], [10.613, 2.19, 9.901], [7.765, 9.56, 3.21], [3.111, 10.607, 3.861], [11.294, 9.056, 10.602], [7.955, 3.838, 2.554], [13.046, 2.706, 0.493], [14.244, 12.55, 1.036], [12.086, 4.305, 13.69], [7.508, 2.689, 13.588], [0.368, 0.129, 1.049], [11.66, 1.783, 5.212], [11.17, 11.357, 13.268], [8.483, 4.332, 0.3], [8.241, 14.534, 0.794], [9.095, 8.105, 8.429], [5.505, 2.643, 6.161], [11.562, 11.661, 5.525], [11.233, 9.109, 2.736], [1.267, 11.083, 13.079], [11.052, 12.596, 10.315], [13.223, 8.329, 1.767], [4.834, 10.02, 6.754], [2.621, 4.806, 7.076], [7.37, 10.227, 10.841], [4.955, 0.189, 2.851], [5.209, 13.649, 4.895], [2.351, 2.438, 0.026], [1.466, 0.029, 10.259], [8.554, 1.143, 10.409], [9.51, 10.59, 5.67], [11.279, 3.601, 3.748], [8.48, 9.038, 12.732], [1.346, 2.728, 12.508], [5.305, 7.68, 12.657], [14.14, 12.005, 11.929], [10.984, 13.931, 8.338], [13.269, 14.455, 8.064], [2.981, 12.714, 13.171], [10.398, 4.394, 10.692], [5.53, 1.267, 8.076], [5.641, 4.044, 2.822], [1.206, 8.389, 5.414], [0.312, 4.722, 9.957], [12.567, 8.538, 6.761], [8.902, 5.198, 9.05], [12.753, 4.361, 7.092], [9.236, 10.558, 8.057], [3.883, 12.59, 9.286], [3.789, 7.406, 1.771], [2.446, 14.347, 8.229], [12.75, 12.367, 2.918], [3.256, 4.609, 0.324], [3.167, 6.982, 9.778], [3.276, 6.634, 12.12], [5.669, 11.879, 8.002], [3.145, 12.58, 5.191], [8.987, 10.712, 14.2], [1.102, 9.571, 9.764], [4.98, 4.815, 6.881], [0.409, 11.428, 6.438], [6.503, 9.818, 1.124], [4.469, 9.652, 13.587]]}}, "run_times": ["melt and quench on a learned NEP in LAMMPS, and an anneal on PET-MAD-S 1.6, 6 runs (100 atoms): 787 to 885 s each on 4 vCPUs (Intel Xeon).", "r²SCAN+rVV10 relaxation in VASP, 6 runs (100 atoms): 703 to 8,028 s each on 16 vCPUs (AMD EPYC, Intel Xeon).", "r²SCAN response to a field in VASP, with no result: 177 s on 16 vCPUs (AMD EPYC).", "r²SCAN+rVV10 elastic constants in VASP, 6 runs (100 atoms): 784 to 10,342 s each on 16 vCPUs (AMD EPYC, Intel Xeon).", "HSE06 levels in VASP, 4 runs (100 atoms): 215 to 1,399 s each on 16 vCPUs (AMD EPYC, Intel Xeon).", "r²SCAN optical spectrum in VASP, 4 runs (100 atoms): 638 to 3,190 s each on 16 vCPUs (AMD EPYC, Intel Xeon).", "r²SCAN response to a field in VASP, 3 runs (100 atoms): 2,208 to 4,276 s each on 16 vCPUs (AMD EPYC).", "r²SCAN+rVV10 force constants in VASP, 3 runs (100 atoms): 806 to 933 s each on 16 vCPUs (AMD EPYC, Intel Xeon)."]}